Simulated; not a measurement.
{"formula": "Li3(N2H4)(BH4)3", "space_group": "P2_1", "property": "elastic stiffness", "method": {"name": "r²SCAN, from the stresses under small strains with the atoms relaxed, at 0 K", "program": "dft", "known_error": "In our tests of r²SCAN on semiconductors and insulators without moments, the bulk modulus was typically 6% from the measured one (167 crystals), and the shear modulus 4%, mostly too high (57)."}, "notes": ["The remaining notes are on the crystal's structure and ground state.", "The gap in r²SCAN is typically 20 to 30% too narrow, by our tests."], "caution": "Some of these results are doubtful; see the notes after them.", "values": {"bulk_modulus_GPa": null, "shear_modulus_GPa": null, "young_modulus_GPa": null, "poisson_ratio": null, "elastically_stable": null, "elastic_constants_GPa": null, "density_g_per_cm3": 0.82}, "structure": {"cell": {"a": 7.466, "b": 6.889, "c": 7.644, "beta": 92.42}, "sites": [["Li", "2a", 0.0859, 0, 0.3126], ["Li", "2a", 0.2965, 0.4988, 0.2072], ["Li", "2a", 0.3015, 0.2614, 0.7359], ["B", "2a", 0.1191, 0.3188, 0.4322], ["B", "2a", 0.1425, 0.471, 0.9206], ["B", "2a", 0.3855, 0.8592, 0.2595], ["N", "2a", 0.3001, 0.9724, 0.8049], ["N", "2a", 0.4538, 0.8698, 0.7402], ["H", "2a", 0.0085, 0.9045, 0.0859], ["H", "2a", 0.0299, 0.829, 0.5098], ["H", "2a", 0.1004, 0.2897, 0.2745], ["H", "2a", 0.148, 0.6114, 0.0161], ["H", "2a", 0.1881, 0.5246, 0.7761], ["H", "2a", 0.1863, 0.8953, 0.7751], ["H", "2a", 0.2044, 0.4662, 0.4595], ["H", "2a", 0.1994, 0.1799, 0.4984], ["H", "2a", 0.2434, 0.343, 0.9755], ["H", "2a", 0.2704, 0.7711, 0.3363], ["H", "2a", 0.3241, 1.0073, 0.1942], ["H", "2a", 0.3149, 0.9682, 0.9379], ["H", "2a", 0.4424, 0.7576, 0.1434], ["H", "2a", 0.4392, 0.8718, 0.6072], ["H", "2a", 0.4469, 0.7268, 0.7739], ["H", "2a", 0.5052, 0.9047, 0.365]], "relaxed_in": "r²SCAN", "starting_structure": "a measured one from the Crystallography Open Database"}, "ground_state": {"method": "r²SCAN", "program": "dft", "energy_above_hull_meV_per_atom": 94, "magnetic_order": "none"}, "notes_on_the_results": {"notes": ["A strain of about 1% moves atoms by up to 0.97 Å, too far for the stresses to be taken as linear in it, so there are no reliable elastic constants. The crystal is very soft along that motion, or unstable. Atoms of the site H1, counting that element's sites in the structure's order, move furthest, one of them roughly along [11−1], under the strain ε₅ = −1.5%, ε₆ = +1.5% (x along a and y in the plane of a and b).", "A linear fit to the stresses all the same gives, in GPa, C₁₁ = 16.5, C₁₂ = 15.0, C₁₃ = 15.7, C₂₂ = 24.7, C₂₃ = 10.2, C₃₃ = 34.4, C₄₄ = 4.8, C₅₅ = 5.2, C₆₆ = 7.3, C₁₅ = −2.3, C₂₅ = −1.8, C₃₅ = 1.6, C₄₆ = −1.6 (atoms relaxed under strains of about 1%, x along a and y in the plane of a and b). Hill's mean of those gives a bulk modulus of 16.4 GPa and a shear modulus of 4.6 GPa. These numbers may be far off, and don't count as results.", "The remaining notes are on the crystal's structure and ground state.", "Its volume ends 6% smaller than in the measured structure from which it began, which is beyond the usual error."]}, "run_times": {"this_property": ["r²SCAN relaxation in a fixed cell for the elastic constants, 8 runs (48 atoms, 48 k-points): from 27 s (6 steps) to 1.9 min (24 steps) on 16 vCPUs (AMD EPYC), summing to 8.3 min."]}}